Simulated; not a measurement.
{"material": "amorphous SiO₂/largely crystalline HfO₂ with an oxide layer of 50% Rb and 50% Ta", "family": "dipole layers between amorphous silica and largely crystalline hafnia", "design": {"dopant": "Rb", "codopant": "Ta", "share": 50}, "added_cations_1e14_per_cm2": {"Rb": 3.63, "Ta": 3.63}, "method": "Learned potentials made this structure. NEP89 quenched the two films, and PET-MAD relaxed them, and then, with every mass set to 25 u, melted the middle of the stack at 5000 K, held it at 3200 K for 4.5 ps, cooled it to 1400 K in 9 ps and then to 100 K, and relaxed it. r²SCAN at 500 eV (PAW, Γ point, dipole correction) then relaxed it for up to 12 steps, towards 0.12 eV/Å. Atoms tagged 0 stayed where the potentials put them, and those tagged 2 moved as one body. The undoped stacks' and crystalline oxides' values were calculated beforehand in the DFT code, with the same PAW files. A threshold shift is the vacuum step of a blank, which is the same stack with a layer of HfO₂, less this stack's.", "check_against_measurements": "This method missed its check: for six elements, differences between mean shifts were 0.32 V off, where 0.25 was allowed and predicting no change gives 0.44. That supports a large change's direction, and not its size. The other quantities are unchecked. No measured shift was compared for Rb.", "limits": "There is no silicon channel, gate metal or fixed charge, and the layer was put at the interface by hand. The potentials have no explicit long-range electrostatics. PET-MAD's energies favour large dipoles more than r²SCAN's do, so it probably exaggerates differences between layers. The slab's free faces can set its gap. The melt's height is fixed by an assumed volume for each oxide, which the added thickness mostly repeats.", "note": "This is one small glass. Its step scatters from glass to glass by 0.6 to 1.2 V, depending on the layer, so only the mean of many is a prediction. A state's shares are as the DFT code divides it among the atoms, and another division would give other shares.", "zero_of_the_shifts": "The blank only adds HfO₂ to HfO₂, which should shift nothing, yet its vacuum step lies 0.26 ± 0.05 V from that of the stack with no layer, for an unknown cause. So the zero of these shifts is unsure by about that much, and those from the blank were mostly more negative than the measured ones.", "threshold_shift_of_all_cells_V": {"mean": -1.18, "standard_error": 0.084, "cells": 128, "mean_from_the_stack_with_no_layer": -0.916}, "r2SCAN": {"vacuum_step_hafnia_less_silica_eV": -1.386, "slab_gap_eV": 3.123, "highest_filled_state_shares": {"O": 0.93, "Si": 0.06, "Hf": 0.0, "Rb": 0.01, "Ta": 0.0}, "lowest_empty_state_shares": {"O": 0.37, "Si": 0.01, "Hf": 0.03, "Rb": 0.02, "Ta": 0.57}, "threshold_shift_V": -0.206, "largest_force_left_eV_per_angstrom": 0.064, "dopants": {"Rb": {"effective_coordination_number": 4.73, "oxygen_bond_angstrom": 2.936, "share_of_its_oxygens_on_Si": 0.37, "share_of_its_oxygens_on_Hf": 0.47}, "Ta": {"effective_coordination_number": 4.84, "oxygen_bond_angstrom": 1.926, "share_of_its_oxygens_on_Si": 0.19, "share_of_its_oxygens_on_Hf": 0.56}}, "Si_O_Si_bridges": 46, "oxygens_on_one_Si": 4, "O_O_bonds": 0}, "structure_from_the_learned_potentials": {"cell_angstrom": [10.5, 10.5, 30.0], "elements": "O O O Si O Si O Si O O O Si Si O Si O Si O O Si O O O Si Si O O O Si Si O Si O Si O Si O Si O Si O O Si O Si O O O O Si O O O O O O O O O O Si O Si O Si O O O O O Si O O O O O Hf O Hf Hf Hf Hf O O O O Hf O O Hf O O Hf O O Hf O O Hf O O O Hf O O O O Hf O Hf Hf O O O Hf O Hf O Hf O Hf O O Hf O O O O O O O O O O Hf Hf O Hf O Hf O O Hf O O Rb Rb Ta O O O O O Rb O O O Rb Ta O O Ta O Ta", "tags": "00010110010111000001011011011100011010101001101101001010110000110101000111112111221121212222221222112111212122122211121211122221211211212212211211111111111111111111", "positions_angstrom": [[5.747, 2.725, 7.837], [1.735, 3.892, 5.868], [0.318, 4.396, 8.015], [6.188, 3.131, 9.315], [6.294, 5.914, 7.697], [5.022, 3.883, 12.889], [5.771, 5.208, 12.347], [0.259, 4.372, 6.387], [9.318, 0.576, 5.607], [8.254, 5.535, 12.368], [5.131, 6.697, 5.601], [9.814, 8.618, 11.406], [0.924, 4.902, 9.457], [0.04, 4.615, 13.205], [8.843, 1.992, 6.267], [10.344, 5.91, 5.984], [7.461, 5.685, 8.799], [9.013, 8.357, 6.246], [1.593, 8.544, 7.971], [6.725, 8.982, 11.222], [6.5, 4.325, 5.646], [5.696, 8.931, 9.973], [10.085, 9.953, 12.333], [5.953, 2.95, 6.248], [1.65, 7.972, 9.452], [6.5, 7.723, 12.254], [3.918, 0.04, 8.833], [10.24, 5.071, 10.602], [9.854, 5.583, 12.102], [4.286, 8.983, 9.164], [9.634, 3.344, 5.777], [9.035, 6.769, 6.448], [1.346, 0.962, 8.639], [3.432, 3.226, 10.625], [5.946, 2.512, 12.683], [6.416, 5.857, 6.068], [0.421, 8.625, 10.255], [2.049, 9.017, 6.488], [6.722, 1.89, 10.226], [10.226, 0.905, 8.67], [7.064, 6.38, 10.194], [4.352, 7.884, 7.94], [3.193, 3.701, 6.596], [1.549, 6.389, 9.339], [6.889, 6.191, 11.797], [0.735, 9.336, 5.631], [3.062, 8.444, 10.142], [4.873, 3.812, 9.961], [9.304, 1.963, 7.836], [6.836, 1.49, 11.781], [8.743, 6.346, 8.021], [9.842, 10.011, 7.943], [3.602, 3.848, 12.155], [4.4, 3.028, 5.683], [8.309, 8.837, 10.825], [3.531, 5.275, 7.077], [3.342, 1.682, 10.69], [0.487, 2.0, 12.286], [7.236, 1.981, 5.932], [2.794, 10.474, 6.596], [9.833, 9.723, 6.343], [7.792, 6.409, 5.493], [9.824, 1.007, 11.792], [8.381, 1.567, 12.335], [3.943, 6.858, 6.704], [9.741, 0.96, 10.196], [7.516, 4.09, 9.116], [10.105, 7.238, 12.257], [2.828, 7.73, 5.89], [3.059, 2.506, 7.718], [2.815, 0.906, 7.948], [6.42, 10.41, 11.97], [2.178, 8.159, 20.856], [0.477, 5.132, 18.853], [7.323, 10.387, 18.834], [5.113, 4.357, 17.061], [0.424, 5.681, 24.076], [0.541, 2.416, 18.53], [0.6, 1.256, 16.768], [0.422, 1.562, 20.409], [2.175, 8.346, 22.972], [7.422, 5.682, 24.076], [7.405, 2.675, 18.829], [7.933, 7.715, 18.532], [7.424, 6.934, 22.493], [2.59, 1.873, 16.418], [9.173, 8.345, 22.975], [5.621, 2.79, 20.798], [7.421, 4.21, 22.689], [5.67, 3.094, 22.979], [0.422, 9.46, 22.689], [9.171, 4.534, 24.504], [7.424, 0.43, 24.082], [7.421, 1.684, 22.501], [4.087, 10.364, 18.653], [0.423, 0.429, 24.083], [5.678, 9.782, 24.504], [2.173, 4.532, 24.506], [8.822, 4.192, 19.276], [2.11, 2.864, 20.84], [7.426, 9.463, 22.685], [5.661, 7.677, 20.764], [7.525, 6.979, 20.317], [9.373, 0.323, 20.277], [5.668, 1.726, 24.455], [4.235, 9.607, 15.698], [2.171, 6.974, 24.444], [0.387, 6.801, 20.358], [5.673, 6.977, 24.446], [3.922, 5.682, 24.075], [5.63, 3.749, 18.951], [3.919, 4.209, 22.686], [9.171, 9.781, 24.507], [9.174, 1.724, 24.455], [2.376, 4.13, 19.286], [9.714, 10.436, 17.212], [2.232, 9.172, 18.978], [2.17, 1.722, 24.457], [9.0, 9.385, 18.804], [5.67, 4.536, 24.501], [4.019, 1.236, 20.407], [4.205, 5.076, 19.548], [5.634, 0.258, 20.81], [2.171, 3.092, 22.981], [0.422, 6.933, 22.491], [3.923, 6.934, 22.491], [2.175, 9.78, 24.502], [0.413, 6.297, 15.904], [9.175, 6.975, 24.448], [9.288, 2.884, 20.797], [2.062, 0.314, 20.236], [0.423, 1.682, 22.499], [8.984, 4.622, 17.33], [2.08, 5.65, 20.621], [9.171, 3.094, 22.98], [3.821, 6.853, 20.39], [3.92, 1.683, 22.499], [5.676, 8.346, 22.972], [9.162, 8.199, 20.828], [3.925, 0.429, 24.082], [3.927, 9.462, 22.688], [9.189, 5.689, 20.576], [7.333, 1.178, 20.308], [0.423, 4.209, 22.689], [0.002, 3.262, 15.764], [3.28, 10.432, 12.582], [7.51, 2.844, 15.607], [0.771, 2.931, 13.972], [1.902, 10.178, 17.189], [2.349, 4.36, 17.127], [0.56, 1.149, 14.725], [0.43, 8.228, 18.854], [4.886, 4.02, 14.494], [5.644, 7.381, 16.862], [3.464, 7.686, 18.628], [3.861, 2.593, 18.844], [2.115, 3.979, 9.988], [0.176, 8.745, 14.983], [3.846, 3.408, 16.023], [2.441, 3.402, 14.447], [4.996, 1.846, 16.248], [3.832, 0.391, 16.855], [6.999, 5.179, 19.457], [0.337, 4.853, 16.88]]}, "structure_after_r2SCAN": {"cell_angstrom": [10.5, 10.5, 30.0], "elements": "O O O Si O Si O Si O O O Si Si O Si O Si O O Si O O O Si Si O O O Si Si O Si O Si O Si O Si O Si O O Si O Si O O O O Si O O O O O O O O O O Si O Si O Si O O O O O Si O O O O O Hf O Hf Hf Hf Hf O O O O Hf O O Hf O O Hf O O Hf O O Hf O O O Hf O O O O Hf O Hf Hf O O O Hf O Hf O Hf O Hf O O Hf O O O O O O O O O O Hf Hf O Hf O Hf O O Hf O O Rb Rb Ta O O O O O Rb O O O Rb Ta O O Ta O Ta", "tags": "00010110010111000001011011011100011010101001101101001010110000110101000111112111221121212222221222112111212122122211121211122221211211212212211211111111111111111111", "positions_angstrom": [[5.747, 2.725, 7.837], [1.735, 3.892, 5.868], [0.318, 4.396, 8.015], [6.16, 3.164, 9.317], [6.294, 5.914, 7.697], [4.96, 3.949, 12.925], [5.688, 5.282, 12.353], [0.259, 4.372, 6.387], [9.318, 0.576, 5.607], [8.176, 5.604, 12.334], [5.131, 6.697, 5.601], [9.791, 8.736, 11.382], [0.879, 4.941, 9.46], [-0.043, 4.795, 13.173], [8.843, 1.992, 6.267], [10.344, 5.91, 5.984], [7.461, 5.685, 8.799], [9.013, 8.357, 6.246], [1.593, 8.544, 7.971], [6.7, 9.063, 11.218], [6.5, 4.325, 5.646], [5.692, 8.978, 9.96], [10.068, 10.054, 12.333], [5.953, 2.95, 6.248], [1.633, 8.013, 9.466], [6.467, 7.791, 12.228], [3.918, 0.04, 8.833], [10.163, 5.124, 10.569], [9.763, 5.703, 12.043], [4.28, 8.986, 9.159], [9.634, 3.344, 5.777], [9.035, 6.769, 6.448], [1.346, 0.962, 8.639], [3.409, 3.277, 10.602], [5.913, 2.584, 12.734], [6.416, 5.857, 6.068], [0.427, 8.732, 10.255], [2.049, 9.017, 6.488], [6.654, 1.933, 10.254], [10.226, 0.905, 8.67], [7.017, 6.402, 10.169], [4.352, 7.884, 7.94], [3.193, 3.701, 6.596], [1.481, 6.436, 9.36], [6.809, 6.249, 11.772], [0.735, 9.336, 5.631], [3.063, 8.442, 10.139], [4.846, 3.875, 9.935], [9.304, 1.963, 7.836], [6.786, 1.558, 11.812], [8.743, 6.346, 8.021], [9.842, 10.011, 7.943], [3.568, 3.848, 12.148], [4.4, 3.028, 5.683], [8.281, 8.955, 10.809], [3.531, 5.275, 7.077], [3.323, 1.733, 10.622], [0.435, 2.124, 12.326], [7.236, 1.981, 5.932], [2.794, 10.474, 6.596], [9.833, 9.723, 6.343], [7.792, 6.409, 5.493], [9.802, 1.112, 11.8], [8.342, 1.639, 12.323], [3.943, 6.858, 6.704], [9.757, 1.019, 10.2], [7.516, 4.09, 9.116], [10.028, 7.337, 12.195], [2.828, 7.73, 5.89], [3.059, 2.506, 7.718], [2.815, 0.906, 7.948], [6.376, 10.472, 11.998], [1.801, 8.642, 20.924], [0.141, 5.633, 18.834], [6.964, 10.927, 18.897], [4.783, 4.792, 17.081], [0.037, 6.19, 24.134], [0.218, 2.898, 18.587], [0.295, 1.68, 16.845], [0.052, 2.064, 20.474], [1.788, 8.854, 23.029], [7.035, 6.19, 24.134], [7.036, 3.176, 18.876], [7.523, 8.235, 18.595], [7.037, 7.442, 22.55], [2.302, 2.267, 16.493], [8.786, 8.853, 23.032], [5.245, 3.308, 20.85], [7.034, 4.718, 22.746], [5.283, 3.603, 23.036], [0.035, 9.969, 22.746], [8.784, 5.042, 24.561], [7.037, 0.938, 24.14], [7.034, 2.192, 22.558], [3.706, 10.817, 18.773], [0.036, 0.937, 24.14], [5.29, 10.291, 24.561], [1.786, 5.04, 24.563], [8.462, 4.673, 19.285], [1.73, 3.373, 20.892], [7.038, 9.971, 22.742], [5.278, 8.148, 20.821], [7.142, 7.46, 20.364], [9.004, 0.822, 20.365], [5.281, 2.234, 24.512], [3.922, 9.999, 15.769], [1.784, 7.482, 24.501], [0.014, 7.279, 20.41], [5.286, 7.485, 24.503], [3.534, 6.19, 24.132], [5.261, 4.249, 19.005], [3.532, 4.717, 22.743], [8.784, 10.289, 24.564], [8.787, 2.232, 24.512], [2.005, 4.608, 19.312], [9.363, 10.932, 17.315], [1.847, 9.646, 19.079], [1.783, 2.23, 24.514], [8.613, 9.886, 18.899], [5.283, 5.044, 24.558], [3.639, 1.734, 20.473], [3.836, 5.575, 19.569], [5.27, 0.788, 20.878], [1.784, 3.6, 23.038], [0.035, 7.442, 22.548], [3.536, 7.443, 22.548], [1.788, 10.288, 24.559], [0.049, 6.644, 15.838], [8.788, 7.483, 24.506], [8.903, 3.392, 20.837], [1.669, 0.808, 20.316], [0.036, 2.19, 22.556], [8.674, 4.954, 17.318], [1.698, 6.13, 20.659], [8.784, 3.602, 23.037], [3.441, 7.328, 20.446], [3.533, 2.191, 22.556], [5.288, 8.854, 23.029], [8.766, 8.693, 20.879], [3.538, 0.937, 24.139], [3.54, 9.97, 22.745], [8.826, 6.178, 20.583], [6.97, 1.706, 20.377], [0.036, 4.717, 22.746], [-0.203, 3.615, 15.754], [3.137, 10.557, 12.563], [7.283, 2.937, 15.83], [0.605, 3.152, 13.993], [1.563, 10.588, 17.257], [2.029, 4.766, 17.128], [0.268, 1.43, 14.82], [0.046, 8.715, 18.925], [4.756, 4.135, 14.516], [5.262, 7.732, 16.892], [3.076, 8.167, 18.697], [3.499, 3.077, 18.902], [2.084, 4.04, 9.997], [-0.142, 9.131, 15.122], [3.588, 3.749, 16.061], [2.268, 3.679, 14.452], [4.709, 2.206, 16.417], [3.503, 0.763, 16.949], [6.642, 5.683, 19.45], [0.024, 5.236, 16.87]]}, "run_times": ["melt and quench of 2 cells with the learned potential PET-MAD, 64 runs (164 atoms): 2,657 to 6,683 s each on 4 vCPUs (AMD EPYC, Intel Xeon).", "r²SCAN relaxation, 128 runs (164 atoms): 102 to 1,099 s each on 16 vCPUs (AMD EPYC, Intel Xeon).", "HSE06 single point, 4 runs (164 atoms): 450 to 1,037 s each on 16 vCPUs (AMD EPYC, Intel Xeon)."]}